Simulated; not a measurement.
{"formula": "Ca5CuAu2", "space_group": "Pbam", "property": "Bader charges", "method": {"name": "r²SCAN, with Bader's analysis of the density", "program": "our DFT code", "known_error": "In our tests on over 100 crystals, our DFT code's and VASP's mean charges of an element differed by 0.01 e in the median, and by about 0.3 e at most, in perchlorates, where our DFT code's match a calculation with all the electrons."}, "notes": ["Sites are numbered by element in the order of the structure's list, and are given only where an element's atoms differ by 0.05 e or more.", "A Bader charge is not an oxidation state: in a salt it's usually smaller, and in an alloy it also counts how the atoms share the space.", "Our own script averages the atoms' charges, and gives any maximum of the density on a bond between two like atoms of a non-metal or metalloid to those atoms.", "Electrons between the atoms, as in an electride, count as an atom's unless the density has a maximum there.", "The values leave out spin–orbit coupling."], "values": {"mean_charges_e": {"Ca": 1.29, "Cu": -2.19, "Au": -2.12}, "charges_of_unlike_sites_e": {"Ca1": 1.28, "Ca2": 1.33, "Ca3": 1.25}, "mean_basin_volumes_Å3": {"Ca": 16.7, "Cu": 45.3, "Au": 47.3}}, "structure": {"cell": {"a": 7.982, "b": 12.815, "c": 4.372}, "sites": [["Ca", "2a", 0, 0, 0], ["Ca", "4g", 0.1669, 0.2989, 0], ["Ca", "4h", 0.1746, 0.5943, 0.5], ["Cu", "2c", 0, 0.5, 0], ["Au", "4h", 0.0403, 0.8273, 0.5]], "relaxed_in": "r²SCAN", "starting_structure": "a calculated one from the Alexandria database"}, "ground_state": {"method": "r²SCAN", "program": "our DFT code", "energy_above_hull_meV_per_atom": 66, "magnetic_order": "none"}, "run_times": {"this_property": ["Our DFT code, r²SCAN single point with Bader charges (16 atoms, 210 k-points): 20 s on 16 vCPUs (AMD EPYC)."]}}